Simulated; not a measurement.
{"formula": "TaPdSe5", "space_group": "Cmcm", "property": "relaxed structure and formation energy", "method": {"name": "r²SCAN+rVV10", "program": "dft", "known_error": "On layered crystals in our tests, it missed measured formation enthalpies by 0.08 eV per atom and volumes by 1.9% on average. Its competing phases and elements may have used any of our builds. Put on one zero, their energies agreed within 0.13 meV per atom in nine of ten, but about one magnetic run in fifty ended in another state."}, "notes": ["The values with spin–orbit coupling rest on a further run, with no atom moved. All the others leave it out.", "The hull is built from a list of measured and predicted phases of these elements, in the same method. Most of those were relaxed by a learned potential and then loosely by DFT, which in a few left the potential's cell as it was.", "In our tests the cohesive energies of 22 transition metals missed by 0.4 eV per atom on average, and a compound carries its elements' errors in proportion.", "The states at the Fermi level are averaged over about 0.1 eV.", "A label such as Se1 counts that element's sites, in the structure's order.", "The formation energy is relative to fcc Pd (ferromagnetic in r²SCAN+rVV10, unlike the real metal; the moments lower that metal by about 10 meV per Pd atom), bcc Ta and trigonal Se.", "Our list of phases has no other structure of this formula, so none was compared."], "structure": {"cell": {"a": 3.482, "b": 12.728, "c": 14.283}, "sites": [["Pd", "4a", 0, 0, 0], ["Ta", "4c", 0, 0.4939, 0.25], ["Se", "4c", 0, 0.8402, 0.25], ["Se", "8f", 0, 0.1021, 0.1493], ["Se", "8f", 0, 0.3915, 0.0826]], "relaxed_in": "r²SCAN+rVV10", "before_relaxation": {"source": "a guess, made by putting other elements into a known structure and scaling its cell", "space_group": "Cmcm", "cell": {"a": 3.497, "b": 13.111, "c": 14.271}, "sites": [["Pd", "4a", 0, 0, 0], ["Ta", "4c", 0, 0.4911, 0.25], ["Se", "4c", 0, 0.8369, 0.25], ["Se", "8f", 0, 0.0978, 0.1445], ["Se", "8f", 0, 0.4, 0.0747]]}}, "values": {"formation_energy_eV_per_atom": -0.568, "energy_above_hull_meV_per_atom": 10, "cohesive_energy_eV_per_atom": 4.32, "band_gap_eV": 0.0, "states_at_fermi_level_per_eV_per_atom": 0.21, "unenhanced_sommerfeld_coefficient_mJ_per_K2_per_mol_of_atoms": 0.5, "density_g_per_cm3": 7.16, "volume_Å3_per_atom": 22.61, "magnetic_order": "none", "formation_energy_with_spin_orbit_eV_per_atom": -0.566, "band_gap_with_spin_orbit_eV": 0.0, "states_at_fermi_level_with_spin_orbit_per_eV_per_atom": 0.21, "dimensions_of_bonding": 2, "is_polar": false, "nearest_neighbours_Å": {"Pd–Se": 2.5, "Ta–Se": 2.62}, "neighbours": {"Pd": "6 Se (2 at 2.50 and 4 at 2.52 Å) [PdSe₆ octahedron, angles 83 to 97°]", "Ta": "8 Se (2 at 2.62, 4 at 2.64 and 2 at 2.72 Å)", "Se1": "2 Ta at 2.62 Å (83° apart) and 4 Se at 3.03 Å", "Se2": "1 Pd at 2.50 Å, 2 Ta at 2.64 Å and 1 Se at 2.88 Å", "Se3": "2 Pd at 2.52 Å, 1 Ta at 2.72 Å and 2 Se at 3.03 Å"}, "shortest_distances_of_other_pairs_Å": {"Pd–Pd": 3.48, "Ta–Ta": 3.48, "Pd–Ta": 3.97}, "lowest_mixture_of_other_formulas": [{"formula": "Ta2Pd3Se8", "space_group": "Pbam", "share_of_atoms": 0.619, "formation_energy_eV_per_atom": -0.7, "structure_is_from": "the Materials Project"}, {"formula": "TaSe3", "space_group": "P2_1/m", "share_of_atoms": 0.191, "formation_energy_eV_per_atom": -0.762, "structure_is_from": "the Materials Project"}, {"formula": "Se", "share_of_atoms": 0.191}], "energy_above_that_mixture_meV_per_atom": 10}, "notes_on_the_results": {"notes": ["DFT reaches this structure both by itself and after a learned potential has taken the relaxation's first steps. No distortion of lower symmetry was looked for, except any that an order of spins or orbitals brings, so the crystal may be unstable against one.", "Through its 6 Se, Pd shares edges with 2 Pd and 4 Ta. Through its 8 Se, Ta shares faces with 2 Ta, and edges with 4 Pd.", "The strongest bonds, judged by their lengths, form layers, and the shortest contact between those is Se–Se at 3.78 Å.", "No lower state came from starting with parallel spins.", "Its electrons could fill whole bands, but these overlap the next by at least 1.73 eV."]}, "run_times": {"relaxation_and_ground_state": ["The learned potential PET-MAD, first guess at the structure, which DFT may not use (14 atoms): 15 s on 4 vCPUs (Intel Xeon).", "r²SCAN+rVV10 single point, 2 runs (14 atoms, 40 k-points, spin-polarised): 54 to 57 s each on 4 vCPUs (Intel Xeon).", "r²SCAN+rVV10 single point, 3 runs (14 atoms, 180 k-points, light settings): from 9 s to 13 s (both of those: spin-polarised) on 16 vCPUs (AMD EPYC), summing to 32 s.", "r²SCAN+rVV10 relaxation, 4 runs (14 atoms): from 9 s (54 k-points, 4 steps) to 33 s (225 k-points, 8 steps) on 16 vCPUs, summing to 83 s.", "r²SCAN+rVV10 single point with band energies (14 atoms, 160 k-points, bands at 152 k-points): 21 s on 16 vCPUs (AMD EPYC).", "r²SCAN+rVV10 single point with density of states (14 atoms, 54 k-points, 432-point k-mesh for the density of states): 13 s on 16 vCPUs (AMD EPYC).", "r²SCAN+rVV10+SOC single point with density of states (14 atoms, 54 k-points, 432-point k-mesh for the density of states): 28 s on 16 vCPUs (AMD EPYC).", "Together these used 56 vCPU-minutes."]}}